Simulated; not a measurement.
{"formula": "Nb2O5", "space_group": "C2/c", "property": "a dopant's or impurity's charge states, levels and formation energy", "of": {"defect": "Sc on Nb's site"}, "series": ["Guests on Nb's site in Nb2O5 (C2/c)", "Sc on Nb's site in different crystals"], "results": {"r²SCAN": {"method": {"name": "r²SCAN supercell at one k-point, searched from several starting structures in PBEsol, corrected for its size, and set against HSE06's band edges, with the energies of the states that are stable or nearly so from a larger supercell of 168 atoms", "program": "VASP 6.6.1 for the supercells and the alignment of the band edges, and our DFT code for the host's permittivities, gap in HSE06 and competing phases, with our own scripts for the search, the relaxations and the size correction", "known_error": "As it's run here, against 16 measured levels of s and p elements on a site (12 in Si or Ge), this method was 0.09 eV off on average, or 7% of the gap (34% at worst), where guessing mid-gap is 31% off. That passed our mark. It gave no value for 2 more. The tests of the method as it's run here weren't blind: the calculation, and our rules for which values count, were refined after results on those cases had been seen, though nothing was fitted to them. Formation energies were checked only for 8 interstitial 3d metals in Si, and were 0.43 eV (16%) from measured ones on average, and mostly too low.", "formation_energies": "They are VASP's, all raised by 0.38 eV, which is our DFT code's difference from it on single points at a charge of −2, each with its own elements. That is because VASP's PAW files here are lighter. At a charge of 0 the shifted energy still lies about 0.15 eV below our DFT code's. The codes' difference can change with the guest's valence and bonds, so at another charge most of that shift may not apply."}, "values": {"host_band_gap_in_HSE06_eV": 4.06, "stable_charges": [0, -2], "further_charges_may_be_stable": true, "transition_levels": [{"charges": "0/-2", "above_valence_band_eV": 1.28, "below_conduction_band_eV": 2.78}], "formation_energy_with_fermi_level_at_valence_band_top_eV": {"0": 3.48, "-2": 6.04}, "formation_energy_with_fermi_level_in_mid_gap_eV": 1.98, "growth_for_these_energies": {"favours_the_defect": "most", "chemical_potentials_from_elements_at_0_K_eV": {"Sc": -8.41, "Nb": -7.36}, "in_equilibrium_with": ["O₂ gas at 1000 K and 1 bar", "solid ScNbO₄ from the Materials Project"]}}, "bader_charges": {"method": "Bader's partition of r²SCAN's density in our DFT code, on VASP's structures and spins, in units of e. They are usually much smaller than formal charges.", "by_the_cell's_charge": {"0": {"guest": 2.16, "atom_that_it_replaces": 2.88, "nearest_neighbours": [{"element": "O", "count": 6, "mean_charge": -1.09, "in_the_perfect_crystal": -1.17}]}, "−2": {"guest": 2.14, "atom_that_it_replaces": 2.88, "nearest_neighbours": [{"element": "O", "count": 6, "mean_charge": -1.18, "in_the_perfect_crystal": -1.17}]}}}, "second_code": {"method": "Our DFT code repeated the stable states in r²SCAN as single points on VASP's structures and spins, with its own PAW files and its own energies of the elements. It then searched each for a lower electronic state, with the spin free and the atoms held. The structures, the band edges, any change in a larger supercell and any hydrogen-like estimate are taken from the first calculation, so those aren't checked.", "levels_above_valence_band": {"(0/−2)": {"VASP_eV": 1.28, "dft_eV": 1.2, "difference_as_percent_of_the_gap": -1.8}}, "formation_energy_from_the_elements_in_mid_gap": {"dft_eV": 0.93, "difference_as_percent": 70.0}, "search_by_charge": {"0": "It found no state more than 0.05 eV lower.", "−2": "It found no state more than 0.05 eV lower."}}}, "HSE06": {"method": {"name": "HSE06 supercell at one k-point, with the atoms relaxed from where r²SCAN left them after a search in PBEsol, and corrected for its size, with r²SCAN's changes of energy in a larger supercell of 168 atoms", "program": "Our DFT code, after the semilocal runs in VASP 6.6.1, with our own scripts for the search, the relaxations and the size correction", "known_error": "As it's run here, against 18 measured levels of s and p elements on a site (13 in Si or Ge), this method was 0.08 eV off on average, or 9% of the gap (36% at worst), and mostly too high, where guessing mid-gap is 32% off. That passed our mark. The tests of the method as it's run here weren't blind: the calculation, and our rules for which values count, were refined after results on those cases had been seen, though nothing was fitted to them."}, "values": {"host_band_gap_eV": 4.08, "stable_charges": [0, -2], "further_charges_may_be_stable": true, "transition_levels": [{"charges": "0/-2", "above_valence_band_eV": 1.25, "below_conduction_band_eV": 2.83}]}}, "DD-RSH-CAM": {"method": {"name": "DD-RSH-CAM supercell at one k-point, with the atoms relaxed from where r²SCAN left them after a search in PBEsol, and from its own state with a further hole, and corrected for its size, with r²SCAN's changes of energy in a larger supercell of 168 atoms", "program": "Our DFT code, after the semilocal runs in VASP 6.6.1, with our own scripts for the search, the relaxations and the size correction", "known_error": "As it's run here, against 16 measured levels of s and p elements on a site (13 in Si or Ge), this method was 0.10 eV off on average, or 10% of the gap (42% at worst), and mostly too high, where guessing mid-gap is 31% off. That passed our mark. It gave no value for 2 more. The tests of the method as it's run here weren't blind: the calculation, and our rules for which values count, were refined after results on those cases had been seen, though nothing was fitted to them."}, "values": {"host_band_gap_eV": 4.82, "stable_charges": [0, -1, -2], "further_charges_may_be_stable": true, "transition_levels": [{"charges": "0/-1", "above_valence_band_eV": 1.57, "below_conduction_band_eV": 3.25}, {"charges": "-1/-2", "above_valence_band_eV": 2.0, "below_conduction_band_eV": 2.82}], "capture_of_a_carrier": {"charge_before": -1, "captures": "electron", "zero_phonon_line_eV": 2.82, "relaxation_energy_eV": 1.76, "mean_phonon_energy_meV": 53, "huang_rhys_factor": 33.0, "classical_barrier_to_nonradiative_capture_eV": 0.16, "emission_peak_if_radiative_eV": 1.06, "emission_width_at_300_K_eV": 0.82}}}}, "formation_energy_from_the_elements_in_mid_gap": {"about": "The guest comes from its element at 0 K, and any atom that it replaces returns to its own, so no compound limits their chemical potentials. The Fermi level is in the middle of HSE06's gap, and each method has its own lowest charge there. The elements have r²SCAN's structures and magnetic orders in each method, but for weak moments and moves worth under 0.05 eV, and any change that r²SCAN found in a larger supercell is added in each, unless the notes on HSE06 say otherwise. Unless it's noted otherwise, the r²SCAN and rev-vdW-DF2 values are VASP's, shifted by our DFT code's difference from it on single points in r²SCAN. The HSE06 value comes from the same code and supercells as its levels, with no dispersion forces. The rev-vdW-DF2 value comes from single points in VASP on r²SCAN's structures and spins, at each charge within 0.5 eV of the lowest in r²SCAN. HSE06's and rev-vdW-DF2's formation energies haven't been checked against measurements. HSE06's value rests on elemental Nb and Sc, and a hybrid is poorly suited to a metal with partly filled d bands. The shift of VASP's values is 0.38 eV upwards.", "r²SCAN": {"program": "VASP, shifted towards our DFT code", "charge": -2, "energy_eV": 0.93}, "HSE06": {"program": "our DFT code", "charge": -2, "energy_eV": 0.79, "by_charge_with_fermi_level_at_valence_band_top_eV": {"0": 2.36, "−2": 4.87}}, "rev-vdW-DF2": {"program": "VASP, shifted towards our DFT code", "charge": -2, "energy_eV": 0.74}, "agreement": {"on_the_sign": "they agree", "spread_eV": 0.19, "spread_as_percent_of_the_mean_size": 23}}, "explaining_quantities": {"about": "These are for the first supercell, and the charges that came out stable, except those whose energy is only an estimate. Each functional relaxes from the last one's structure, and stops once it's predicted to gain under 8 meV more (16 in r²SCAN, after its first step), so distances may be a few hundredths of an Å off its own minimum, or still the last one's. One k-point can split bonds that should be equal, by as much as 6% for a soft centre in a narrow gap, and so a splitting of that size doesn't show a real distortion. A guest's move off its site may be false too. Orbitals are Kohn–Sham ones at the supercell's one k-point, which misses the band edges, and count from that functional's own valence-band top with no correction for the cell's charge, so they aren't transition levels. The nearest atoms needn't all be bonded.", "host_band_edges_on_r²SCAN's_structure_with_the_mean_potentials_aligned": {"r²SCAN": {"valence_band_top_eV": 0.0, "conduction_band_bottom_eV": 3.01}, "HSE06": {"valence_band_top_eV": -0.7, "conduction_band_bottom_eV": 3.36}}, "host_static_permittivity_in_r²SCAN_principal_values": [17.1, 30.3, 58.0], "r²SCAN": {"moments_and_shares": "within VASP's atomic spheres", "nearest_atoms_of_the_replaced_atom_Å": {"O": [1.82, 1.93, 1.96, 2.06, 2.13, 2.23]}, "by_charge": {"0": {"nearest_atoms_Å": {"O": [2.02, 2.08, 2.09, 2.13, 2.14, 2.16]}, "guest_off_its_site_Å": 0.13, "largest_move_of_a_host_atom_Å": 0.8, "the_cell's_moment_μB": 0, "highest_filled_orbital": {"eV": 0.59, "percent_on_the_guest": 2}, "lowest_empty_orbital": {"eV": 3.04, "percent_on_the_guest": 1}}, "-2": {"no_atom_moved_in_this_functional": true, "nearest_atoms_Å": {"O": [1.98, 2.02, 2.08, 2.09, 2.16, 2.21]}, "guest_off_its_site_Å": 0.08, "largest_move_of_a_host_atom_Å": 0.16, "the_cell's_moment_μB": 0, "highest_filled_orbital": {"eV": -0.03, "percent_on_the_guest": 1}, "lowest_empty_orbital": {"eV": 3.1, "percent_on_the_guest": 0}}}}, "HSE06": {"moments_and_shares": "Hirshfeld's and Voronoi's, in our DFT code", "nearest_atoms_of_the_replaced_atom_Å": {"O": [1.78, 1.91, 1.94, 2.07, 2.12]}, "by_charge": {"0": {"nearest_atoms_Å": {"O": [2.1, 2.12, 2.13, 2.15, 2.17]}, "guest_off_its_site_Å": 0.13, "largest_move_of_a_host_atom_Å": 0.83, "the_cell's_moment_μB": 0, "highest_filled_orbital": {"eV": 0.61, "percent_on_the_guest": 1}, "lowest_empty_orbital": {"eV": 4.24, "percent_on_the_guest": 1}}, "-2": {"nearest_atoms_Å": {"O": [1.98, 2.1, 2.11, 2.18, 2.21]}, "guest_off_its_site_Å": 0.07, "largest_move_of_a_host_atom_Å": 0.16, "the_cell's_moment_μB": 0, "highest_filled_orbital": {"eV": -0.09, "percent_on_the_guest": 0}, "lowest_empty_orbital": {"eV": 4.26, "percent_on_the_guest": 0}}}}, "DD-RSH-CAM": {"moments_and_shares": "Hirshfeld's and Voronoi's, in our DFT code", "nearest_atoms_of_the_replaced_atom_Å": {"O": [1.77, 1.9, 1.94, 2.06, 2.12]}, "by_charge": {"0": {"nearest_atoms_Å": {"O": [2.09, 2.13, 2.14, 2.14, 2.18]}, "guest_off_its_site_Å": 0.14, "largest_move_of_a_host_atom_Å": 0.85, "the_cell's_moment_μB": 0, "highest_filled_orbital": {"eV": 0.66, "percent_on_the_guest": 1}, "lowest_empty_orbital": {"eV": 5.01, "percent_on_the_guest": 0}}, "-1": {"nearest_atoms_Å": {"O": [2.02, 2.08, 2.09, 2.1, 2.11, 2.18]}, "guest_off_its_site_Å": 0.2, "largest_move_of_a_host_atom_Å": 0.17, "the_cell's_moment_μB": 1, "moment_on_the_guest_μB": 0.01, "highest_filled_orbital": {"eV": -0.17, "percent_on_the_guest": 0}, "lowest_empty_orbital": {"eV": 4.05, "percent_on_the_guest": 4}}, "-2": {"nearest_atoms_Å": {"O": [1.97, 2.04, 2.11, 2.11, 2.19, 2.21]}, "guest_off_its_site_Å": 0.07, "largest_move_of_a_host_atom_Å": 0.17, "the_cell's_moment_μB": 0, "highest_filled_orbital": {"eV": -0.11, "percent_on_the_guest": 0}, "lowest_empty_orbital": {"eV": 5.03, "percent_on_the_guest": 0}}}}}, "structure": {"host": {"relaxed_in": "r²SCAN", "relaxed_by": "our DFT code", "cell": {"a": 12.795, "b": 4.893, "c": 5.577, "beta": 104.55}, "sites": [["Nb", "8f", 0.1403, 0.2423, 0.2512], ["O", "4e", 0, 0.1056, 0.25], ["O", "8f", 0.1099, 0.4453, 0.9734], ["O", "8f", 0.2055, 0.07, 0.6279]], "starting_structure": "a measured one from the Crystallography Open Database"}, "defect_in_r²SCAN": {"supercell_vectors_Å": [[6.397, -7.339, 0.03], [-7.823, -2.446, 5.362], [-4.971, -7.339, -5.421]], "the_16_nearest_atoms_from_the_guest_by_charge_Å": {"0": [["O", -1.84, -0.82, -0.07], ["O", -0.76, 1.61, 1.09], ["O", 1.09, -1.55, -0.87], ["O", -0.69, 1.17, -1.64], ["O", 1.82, 0.95, 0.6], ["O", 0.3, -0.81, 1.98], ["O", -2.08, 1.52, -1.47], ["Nb", 2.11, 0.13, 2.6], ["O", 2.29, 1.51, -2.07], ["O", -1.06, -1.59, -2.87], ["O", 2.84, -1.41, 1.44], ["Nb", -3.51, -0.1, -0.14], ["Nb", -0.72, -2.35, 2.56], ["O", 0.97, 3.34, -0.77], ["O", -0.73, -3.35, 1.03], ["Nb", 2.77, -2.38, -0.1]], "-2": [["O", 0.0, 1.0, -1.71], ["O", -1.85, -0.81, -0.07], ["O", 1.08, -1.6, -0.79], ["O", -0.77, 1.6, 1.09], ["O", 1.84, 0.94, 0.63], ["O", 0.31, -0.82, 2.02], ["Nb", 2.09, 0.11, 2.65], ["O", -1.08, -1.62, -2.78], ["O", -2.84, 1.54, -1.25], ["O", 2.82, -1.44, 1.48], ["Nb", -3.51, -0.02, -0.09], ["O", 1.02, 3.37, -0.71], ["Nb", -0.71, -2.36, 2.63], ["O", -0.73, -3.35, 1.1], ["Nb", 0.7, -2.33, -2.72], ["Nb", 2.76, -2.42, -0.06]]}}}, "notes": {"on all the methods": ["Charges from 0 to −2 were calculated, in a supercell of 70 atoms whose images lie 9.7 Å apart. There, at one mean-value k-point, away from Γ, VASP relaxed 61 defect structures with PBEsol, and then, with r²SCAN, the best at each charge that the defect held. A relaxation stops, often at its first step in the second functional, once it is predicted to gain under 4 meV more in the first or 8 meV in the second (16 after its first step), and that gain is counted. One that runs out of steps may have up to 50 meV left. The size correction (after Kumagai and Oba) uses a static permittivity of 17 to 58 by axis. Of the structures in PBEsol, 16 began from random distortions, at charges of 0 and −2, and twelve of these came to no usable end. Where PBEsol left other forms near the best there, the lowest few were relaxed in r²SCAN too. Last, at 0, 16 in PBEsol began with two of the host's O atoms joined, which led to a lower state at a charge of 0. That stage, with its finds carried to nearby charges, lowered the first supercell's own state by 0.37 eV at 0.", "This Sc has no valence electron left to give once the defect's charge is −2, so at 0 the further holes are on the host's atoms.", "Only the nearest neighbours are listed, so longer bonds may be left out.", "Every value leaves out spin–orbit coupling, which in r²SCAN hardly changes the host's gap.", "The host was relaxed with its symmetry kept. On a coarser k-mesh that both codes took, VASP's gap with the supercell's PAW files differs from our DFT code's in HSE06 by −0.085 eV (−2.1%), and in DD-RSH-CAM by −0.088 eV (−1.8%). The conduction-band bottom is set by our DFT code's gap, so depths below it from VASP's cells would change by as much against VASP's own.", "DD-RSH-CAM's share of exact exchange comes from the electronic permittivity in r²SCAN, and wasn't made self-consistent. Fitted to the screening in the random-phase approximation on r²SCAN's bands, its inverse range is 1.41 Å⁻¹.", "The search can still miss a lower structure. In 91 settled defects of a random sample, twelve further random starting structures at each charge that they held lowered the least energy at some Fermi level by over 0.1 eV in 11, in r²SCAN's first supercell. The median of those falls was 0.4 eV (17% of the gap), and the largest 1.9 eV. Counting unstable charges too, 27 of 424 states fell by over 0.1 eV. This record's values include no such further random structures.", "At a charge of 0, the search's last stage replaced its earlier state, for a gain of under 0.5 eV. That earlier state could still be the lower in a larger supercell or a hybrid.", "To scale any error here, 0.1 eV is 2.5% of this crystal's gap in HSE06. The tests and other runs of ours that the methods' notes cite mostly used earlier builds of the programs."], "on r²SCAN": ["Aligned by the mean electrostatic potential, HSE06's valence-band top lies 0.70 eV below r²SCAN's, and its conduction-band bottom 0.35 eV above r²SCAN's, whose gap is 3.01 eV with the supercell's settings. Unless it is said below, a deep level stays put while those edges move, so its depth changes by that edge's shift.", "With r²SCAN, VASP also relaxed the states that are stable or nearly so in a larger supercell, of 168 atoms whose images lie 12.8 Å apart, and corrected them likewise. That changed their energies by +0.06 eV at 0, +0.03 eV at −1 with the hole trapped and +0.05 eV at −2. The results include those changes, while the structures and the relaxation that follows a capture are the first cell's. Any other charge takes the change of the nearest one that was repeated without a trapped carrier. Counting from the valence-band top, the first cell alone gave (0/−2) at 1.28 eV.", "The level (0/−2) takes more than one electron at once (negative U), and there the charge −1 lies 0.25 eV higher with its hole self-trapped (and its self-interaction taken out).", "At a charge of −2, it has 6 O at 1.98 to 2.21 Å, where Nb had 6 O at 1.80 to 2.22 Å. At a charge of 0, it has 6 O at 2.02 to 2.16 Å, where Nb had 6 O at 1.80 to 2.22 Å, and 2 O atoms have moved 0.7 to 0.8 Å off their sites, and two O have formed a bond of 1.44 Å.", "The following capture's numbers are only for information, and aren't settled, since one of its two states is never stable. At a charge of −1 the defect can capture an electron from the conduction-band bottom, which frees 3.03 eV. The atoms then move, by 2.6 amu^½ Å in mass-weighted distance, and give 1.22 eV to phonons, so the emission peaks at 1.81 eV. Of that relaxation, 0.31 eV is the correction for the cell's size, mostly for the ions' polarisation beyond it. The motion and its forces are only those within the cell. By the forces that set off that motion, the phonons' mean energy is 55 meV, and so the Huang–Rhys factor is 22. That makes the band 0.61 eV wide at half its height in the cold, and 0.69 eV at 300 K. The two states' parabolas cross 0.67 eV up, which is the classical barrier to capture without light. Any error in HSE06's gap passes into these energies. This capture is at the level (−1/−2), 1.03 eV above the valence-band top and 3.03 eV below the conduction-band bottom. That isn't among the levels above, since the state at a charge of −1 misses being stable by 0.25 eV where it comes nearest. In that state the hole traps itself. 70% of its orbital is on one O, with 9% on another O nearby. The first O's bond to Nb, of 1.85 Å, lengthens by 0.20 Å, and its bond to Sc, of 1.98 Å, lengthens by 0.07 Å.", "Where Sc has a partly filled d or f shell, its levels are less sure, since r²SCAN misplaces such a shell. No run was made at a positive charge, since the search stops where PBEsol shows no level of the defect's own for more holes, so such a state isn't ruled out.", "With the Fermi level at the valence-band top, the formation energy is 5.01 eV at a charge of −1. By these runs that charge is never stable.", "O₂ is taken as no richer than at 1000 K and 1 bar, and all else is at 0 K. With the Fermi level less than 1.04 eV below the conduction-band bottom its energy is below zero, so it would form until it had pushed the Fermi level back.", "In such a compound of Nb, HSE06's gap may be too wide as well as too narrow, and the levels' depths err with it. The edges' error also passes into the formation energies of charged states, and of those with a shallow or localised carrier.", "The chemical potentials rest on energies at 0 K in r²SCAN, by our DFT code, of the elements, the host and any competing phases, each relaxed within its symmetry and searched for lower magnetic states in small cells. Those phases were picked from lists of known and predicted crystals by earlier calculations and learned potentials' estimates, so one may have been missed. Unmeasured cells that seem to be only the host with a little of the guest weren't counted."], "on HSE06": ["Our DFT code then relaxed the perfect cell and three of the defect's structures in HSE06, on the same lattice. The perfect cell's atoms moved by up to 0.11 Å, which gained 1.05 eV, and the defect's structures were given the same moves beforehand. The valence-band top and the gap of 4.08 eV are HSE06's by our DFT code for the crystal's own cell, whose atoms were relaxed likewise, but on a k-mesh and with its symmetry kept. That widened the gap by 0.02 eV.", "At each structure's end our DFT code searched for a lower electronic state, with the net spin free. The atoms were held in that search, so it can miss a state that is lower only once they have moved. For the states that count it found none more than 0.03 eV lower.", "With r²SCAN, VASP also relaxed the states that are stable or nearly so in a larger supercell, of 168 atoms whose images lie 12.8 Å apart, and corrected them likewise. That changed their energies by +0.06 eV at 0, +0.03 eV at −1 and +0.05 eV at −2. HSE06 wasn't run in that cell, and its energies at those charges are given the same changes. Any other charge takes the change of the nearest one that was repeated without a trapped carrier. Where its own hole is spread and not trapped, that state takes the change of the one without it.", "As the Fermi level rises through the gap, the defect's charge goes from 0 to −2. (0/−2) lies 1.25 eV above the valence-band top and 2.83 eV below the conduction-band bottom. It takes more than one electron at once, but there the charge −1 lies 0.09 eV higher, so near that a negative U isn't shown. No positive state was found to be stable in the gap.", "Counting from the valence-band top, the study from r²SCAN's energies, in HSE06's gap of 4.06 eV on r²SCAN's structure, has (0/−2) at 1.28 eV.", "At a charge of −2, it has 6 O at 1.98 to 2.21 Å, where Nb had 6 O at 1.76 to 2.22 Å.", "The defect's own relaxation in HSE06 gained 0.18 eV at 0, 0.08 eV at −1 and 0.10 eV at −2.", "The following capture's numbers are only for information, and aren't settled, since one of its two states isn't counted as stable. At a charge of 0 the defect can capture an electron from the conduction-band bottom, which frees 2.74 eV. Its luminescence isn't settled, since with the atoms held the charge of −1 didn't stay on the defect, so these numbers are only for information. The atoms then move, by 5.8 amu^½ Å in mass-weighted distance, and give 2.94 eV to phonons, which is more than that, so it gives off no light. Of that relaxation, 0.23 eV is the correction for the cell's size, mostly for the ions' polarisation beyond it. The motion and its forces are only those within the cell. By the forces that set off that motion, the phonons' mean energy is 22 meV, and so the Huang–Rhys factor is 134. The two states' parabolas cross 0.00 eV up, which is the classical barrier to capture without light. Any error in HSE06's gap passes into these energies. This capture is at the level (0/−1), 1.34 eV above the valence-band top and 2.74 eV below the conduction-band bottom. That isn't among the levels above, since the state at a charge of −1 misses being stable by 0.09 eV where it comes nearest. In that state, with one unpaired electron and 81% of the atoms' spin on one O, it has 6 O at 2.02 to 2.18 Å, where Nb had 6 O at 1.76 to 2.22 Å.", "Where Sc has a partly filled d or f shell, its levels are less sure, since its starting structures and spins come from semilocal functionals, and a hybrid too can misplace such a shell. No run was made at a positive charge, since the search stops where PBEsol shows no level of the defect's own for more holes, so such a state isn't ruled out.", "In such a compound of Nb, HSE06's gap may be too wide as well as too narrow, and the levels' depths err with it."], "on DD-RSH-CAM": ["Our DFT code then relaxed the perfect cell and four of the defect's structures in DD-RSH-CAM, on the same lattice. The perfect cell's atoms moved by up to 0.15 Å, which gained 1.88 eV, and the defect's structures were given the same moves beforehand. The valence-band top and the gap of 4.82 eV are DD-RSH-CAM's by our DFT code for the crystal's own cell, whose atoms were relaxed likewise, but on a k-mesh and with its symmetry kept. That hardly changed the gap. DD-RSH-CAM's share of exact exchange falls from 100% at short range to 18% at long range, which is the inverse of the crystal's electronic permittivity, and is half way between at 0.3 Å. Where a band edge is made of d levels whose shell isn't full, DD-RSH-CAM's gap can be far too wide: by 1 to 3 eV in the monoxides from MnO to NiO (Liu et al., 2020, J. Phys.: Condens. Matter 32, 015502). In our tests it is 0.7 eV too wide in TiO₂, whose shell is empty, and in LiCoO₂, whose cobalt has no moment, it is 6.5 eV where HSE06 gives 4.2.", "At each structure's end our DFT code searched for a lower electronic state, with the net spin free. The atoms were held in that search, so it can miss a state that is lower only once they have moved. For the states that count it found none more than 0.03 eV lower.", "At a charge of 0 the defect was also relaxed from this hybrid's state at a charge of −1, with a further hole put on another O nearby, which gave no clearly lower state with that hole trapped.", "With r²SCAN, VASP also relaxed the states that are stable or nearly so in a larger supercell, of 168 atoms whose images lie 12.8 Å apart, and corrected them likewise. That changed their energies by +0.06 eV at 0, +0.03 eV at −1 and +0.05 eV at −2. DD-RSH-CAM wasn't run in that cell, and its energies at those charges are given the same changes. Any other charge takes the change of the nearest one that was repeated without a trapped carrier. Where its own hole is spread and not trapped, that state takes the change of the one without it.", "As the Fermi level rises through the gap, the defect's charge goes from 0 to −1, then −2. (0/−1) lies 1.57 eV above the valence-band top and 3.25 eV below the conduction-band bottom. (−1/−2) lies 2.00 eV above the valence-band top and 2.82 eV below the conduction-band bottom. No positive state was found to be stable in the gap.", "Counting from the valence-band top, the study from r²SCAN's energies, in HSE06's gap of 4.1 eV, has (0/−2) at 1.28 eV. That puts (0/−2) 2.78 eV below HSE06's conduction-band bottom.", "At a charge of −2, it has 6 O at 1.97 to 2.21 Å, where Nb had 6 O at 1.75 to 2.21 Å. At a charge of −1, with one unpaired electron and 84% of the atoms' spin on one O, it has 6 O at 2.02 to 2.18 Å, where Nb had 6 O at 1.75 to 2.21 Å.", "The defect's own relaxation in DD-RSH-CAM gained 0.34 eV at 0, 0.12 eV at −1 and 0.15 eV at −2.", "At a charge of −1 the defect can capture an electron from the conduction-band bottom, which frees 2.82 eV. The atoms then move, by 2.9 amu^½ Å in mass-weighted distance, and give 1.76 eV to phonons, so the emission peaks at 1.06 eV. Of that relaxation, 0.31 eV is the correction for the cell's size, mostly for the ions' polarisation beyond it. The motion and its forces are only those within the cell. By the forces that set off that motion, the phonons' mean energy is 53 meV, and so the Huang–Rhys factor is 33. That makes the band 0.72 eV wide at half its height in the cold, and 0.82 eV at 300 K. The two states' parabolas cross 0.16 eV up, which is the classical barrier to capture without light. Any error in DD-RSH-CAM's gap passes into these energies. Stiff modes rule the phonons' mean energy, so the Huang–Rhys factor is a lower bound. This hybrid's light, as it's calculated here, wasn't checked against measurement.", "Where Sc has a partly filled d or f shell, its levels are less sure, since its starting structures and spins come from semilocal functionals, and a hybrid too can misplace such a shell. No run was made at a positive charge, since the search stops where PBEsol shows no level of the defect's own for more holes, so such a state isn't ruled out.", "The search can miss holes that are trapped on separate anions, and the hybrid was given a further start for them only where its notes say so, on one choice of atoms. So a state with several holes may lie lower than any here, by some tenths of an eV or more, which would move or add levels on the valence band's side."]}, "run_times": ["HSE06 single point, with a search for lower states, in our DFT code, 2 runs (70 atoms): 276 to 784 s each on 8 vCPUs (AMD EPYC).", "HSE06 relaxation, with a search for lower states, in our DFT code, 4 runs (70 atoms): 216 to 1,142 s each on 8 vCPUs (AMD EPYC, Intel Xeon).", "HSE06 band edges of the host in our DFT code (14 atoms): 23 s on 16 vCPUs (AMD EPYC).", "HSE06 relaxation of the host's own cell in our DFT code (14 atoms): 71 s on 8 vCPUs (AMD EPYC).", "HSE06 band edges of the host in our DFT code (14 atoms): 105 s on 8 vCPUs (Intel Xeon).", "DD-RSH-CAM single point, with a search for lower states, in our DFT code, 2 runs (70 atoms): 302 to 458 s each on 8 vCPUs (AMD EPYC, Intel Xeon).", "DD-RSH-CAM relaxation, with a search for lower states, in our DFT code, 5 runs (70 atoms): 336 to 5,744 s each on 8 vCPUs (AMD EPYC, Intel Xeon).", "DD-RSH-CAM band edges of the host in our DFT code (14 atoms): 26 s on 16 vCPUs (AMD EPYC).", "DD-RSH-CAM relaxation of the host's own cell in our DFT code (14 atoms): 243 s on 8 vCPUs (Intel Xeon).", "DD-RSH-CAM band edges of the host in our DFT code (14 atoms): 176 s on 8 vCPUs (Intel Xeon).", "HSE06 single point of a reference in our DFT code, 2 runs (1 to 2 atoms): 20 to 34 s each on 8 vCPUs (AMD EPYC).", "r²SCAN single point, with a search for lower states, in our DFT code, 3 runs (70 atoms): 47 to 146 s each on 8 vCPUs (Intel Xeon).", "r²SCAN single point of a reference in our DFT code, 2 runs (1 to 2 atoms): 5 to 11 s each on 8 vCPUs (AMD EPYC)."]}